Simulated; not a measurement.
{"formula": "Ir2InGa2", "space_group": "I4/mmm", "property": "orbital make-up of the electronic states", "method": {"name": "r²SCAN, with Löwdin's projections of the states", "program": "our DFT code", "known_error": "In our tests on 61 crystals, our DFT code and VASP agreed within 0.05 eV on a centre and 1 point on a share nine times in ten, but another choice of orbitals often changes a share by 10 to 60% of itself, and typically moves a centre by 0.1 eV, or by 0.3 for an early metal's d and 0.7 for a metal's p."}, "notes": ["Our DFT code projects the states on free atoms' orbitals, made orthogonal by Löwdin's method, and our own script averages over energy, so counts and shares are approximate.", "A shell's centre is the mean energy of the middle 80% of its filled states, over all its element's atoms, and its marks are the means around their 10% and 90% points. Its count includes its share of the bonds, so a formally empty shell has one too.", "Energies are from the Fermi level, and states are counted down to −12 eV, or −17 for In 5s, In 5p, Ga 4s and Ga 4p. A shell may have gaps between its marks, so its centre is a mean and needn't be a level. Weight in a distant band can pull a mark far out, and the centre too.", "Densities of states are of both spins, and are converged to about 5%, except beside narrow peaks and in dips. Those at the Fermi level are averaged over about 0.1 eV, so beside a steep edge they take in its tail.", "The rest of the states lies in shells that aren't named, such as most elements' outer s, or in no orbital, as between the atoms. Most metals' empty p shells aren't projected on, so their neighbours' counts and shares take in part of that weight.", "These states are calculated without spin–orbit coupling, which would split In 5p and Ir 5d."], "values": {"filled_shells": {"Ir 5d": {"electrons_per_atom": 8.1, "centre_eV": -2.51, "lower_mark_eV": -4.8, "upper_mark_eV": -0.8}, "In 5s": {"electrons_per_atom": 1.2, "centre_eV": -5.75, "lower_mark_eV": -8.0, "upper_mark_eV": -1.5}, "In 5p": {"electrons_per_atom": 1.9, "centre_eV": -3.66, "lower_mark_eV": -7.7, "upper_mark_eV": -0.9}, "Ga 4s": {"electrons_per_atom": 1.0, "centre_eV": -7.25, "lower_mark_eV": -10.6, "upper_mark_eV": -3.6}, "Ga 4p": {"electrons_per_atom": 2.1, "centre_eV": -4.31, "lower_mark_eV": -8.9, "upper_mark_eV": -1.0}}, "states_at_the_fermi_level_per_eV_per_atom": 0.21, "mean_states_per_eV_per_atom_in_ranges_from_the_fermi_level": {"−1.5 to 0 eV": 0.8, "−0.3 to 0 eV": 0.25, "0 to 0.3 eV": 0.21, "0 to 1.5 eV": 0.27}, "shares_at_the_fermi_level_percent": {"Ir 5d": 47, "In 5p": 23, "Ga 4p": 16, "In 5s": 4, "Ga 4s": 3, "the rest": 7}, "states_at_the_fermi_level_per_eV_per_atom_of_its_element": {"Ir 5d": 0.24, "In 5s": 0.039, "In 5p": 0.24, "Ga 4s": 0.013, "Ga 4p": 0.085}}, "structure": {"cell": {"a": 3.66, "c": 12.393}, "sites": [["Ir", "4e", 0, 0, 0.3919], ["In", "2a", 0, 0, 0], ["Ga", "4d", 0, 0.5, 0.25]], "relaxed_in": "r²SCAN", "starting_structure": "a calculated one from the Alexandria database"}, "ground_state": {"method": "r²SCAN", "program": "our DFT code", "energy_above_hull_meV_per_atom": 94, "magnetic_order": "none"}, "notes_on_the_results": {"notes": ["Within 1.5 eV of the Fermi level the density of states, per eV and atom and averaged over about 0.1 eV, is highest (1.41) at −1.45 eV. It stays above half of that from −2.08 to −0.53 eV, which reaches beyond those 1.5 eV. Within 1.5 eV of the Fermi level it is lowest (0.20) at +0.20 eV."]}, "run_times": {"this_property": ["Our DFT code, r²SCAN single point with density of states (5 atoms, 10×10×10 k-mesh, 19×19×19 k-mesh for the density of states): 17 s on 16 vCPUs (Intel Xeon)."]}}